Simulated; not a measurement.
{"formula": "Y3Mg2RhIr2Sn", "space_group": "Amm2", "property": "orbital make-up of the electronic states", "method": {"name": "r²SCAN, with Löwdin's projections of the states", "program": "our DFT code", "known_error": "In our tests on 61 crystals, our DFT code and VASP agreed within 0.05 eV on a centre and 1 point on a share nine times in ten, but another choice of orbitals often changes a share by 10 to 60% of itself, and typically moves a centre by 0.1 eV, or by 0.3 for an early metal's d and 0.7 for a metal's p."}, "notes": ["Our DFT code projects the states on free atoms' orbitals, made orthogonal by Löwdin's method, and our own script averages over energy, so counts and shares are approximate.", "A shell's centre is the mean energy of the middle 80% of its filled states, over all its element's atoms, and its marks are the means around their 10% and 90% points. Its count includes its share of the bonds, so a formally empty shell has one too.", "Energies are from the Fermi level, and states are counted down to −12 eV, or −17 for Y 4d, Sn 5s and Sn 5p. A shell may have gaps between its marks, so its centre is a mean and needn't be a level. Weight in a distant band can pull a mark far out, and the centre too.", "Densities of states are of both spins, and are converged to about 5%, except beside narrow peaks and in dips. Those at the Fermi level are averaged over about 0.1 eV, so beside a steep edge they take in its tail.", "The rest of the states lies in shells that aren't named, such as most elements' outer s, or in no orbital, as between the atoms. Most metals' empty p shells aren't projected on, so their neighbours' counts and shares take in part of that weight.", "The d shell of Y is wide enough to take in part of the neighbours' states, so its weight in the filled states and at the Fermi level can be too high.", "These states are calculated without spin–orbit coupling, which would split Ir 5d and Sn 5p."], "values": {"filled_shells": {"Y 4d": {"electrons_per_atom": 2.1, "centre_eV": -2.52, "lower_mark_eV": -4.6, "upper_mark_eV": -0.4}, "Rh 4d": {"electrons_per_atom": 8.7, "centre_eV": -2.4, "lower_mark_eV": -3.7, "upper_mark_eV": -1.4}, "Ir 5d": {"electrons_per_atom": 8.3, "centre_eV": -2.42, "lower_mark_eV": -3.5, "upper_mark_eV": -1.4}, "Sn 5s": {"electrons_per_atom": 1.4, "centre_eV": -8.2, "lower_mark_eV": -9.1, "upper_mark_eV": -3.1}, "Sn 5p": {"electrons_per_atom": 2.9, "centre_eV": -3.39, "lower_mark_eV": -5.2, "upper_mark_eV": -0.5}}, "states_at_the_fermi_level_per_eV_per_atom": 0.59, "mean_states_per_eV_per_atom_in_ranges_from_the_fermi_level": {"−1.5 to 0 eV": 0.5, "−0.3 to 0 eV": 0.59, "0 to 0.3 eV": 0.64, "0 to 1.5 eV": 0.6}, "shares_at_the_fermi_level_percent": {"Y 4d": 39, "Ir 5d": 14, "Sn 5p": 13, "Rh 4d": 9, "Sn 5s": 1, "the rest": 24}, "states_at_the_fermi_level_per_eV_per_atom_of_its_element": {"Y 4d": 0.68, "Rh 4d": 0.5, "Ir 5d": 0.38, "Sn 5s": 0.044, "Sn 5p": 0.67}}, "structure": {"cell": {"a": 4.01, "b": 12.654, "c": 7.368}, "sites": [["Y", "2a", 0, 0, 0], ["Y", "4d", 0, 0.2042, 0.3754], ["Mg", "4e", 0.5, 0.1231, 0.7088], ["Rh", "2a", 0, 0, 0.5767], ["Ir", "4e", 0.5, 0.1664, 0.0827], ["Sn", "2b", 0.5, 0, 0.3364]], "relaxed_in": "r²SCAN", "starting_structure": "a calculated one from the Open Quantum Materials Database"}, "ground_state": {"method": "r²SCAN", "program": "our DFT code", "energy_above_hull_meV_per_atom": 37, "magnetic_order": "none"}, "notes_on_the_results": {"notes": ["Within 1.5 eV of the Fermi level the density of states, per eV and atom and averaged over about 0.1 eV, is highest (0.82) at −1.40 eV. Within 1.5 eV of the Fermi level it is lowest (0.27) at −0.70 eV."]}, "run_times": {"this_property": ["Our DFT code, r²SCAN single point with density of states (9 atoms, 324 k-points, 1,936-point k-mesh for the density of states): 48 s on 16 vCPUs (AMD EPYC)."]}}